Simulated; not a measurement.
{"formula": "Mn2GaCrO6", "space_group": "P1", "property": "electronic permittivity and Born charges", "method": {"name": "HSE06 perturbation theory, with the ions held, on the structure from r²SCAN+U (U = 1.7 eV on Mn and 1 eV on Cr), in its magnetic order", "program": "dft", "known_error": "In our tests of HSE06 on 15 magnetic insulators, beside four in which it gave no value or didn't finish, the electronic permittivity was typically 6% from the measured one, and no crystal's mean error was much over 10%, except in two compounds of Eu, whose values were 20 and 51% too high."}, "notes": ["The indices and the reflectance, at normal incidence, hold well below the gap and above the vibrations, and the polarisability is by Clausius and Mossotti's relation. A single permittivity is a mean over directions, and the single index and the reflectance follow from the mean electronic permittivity. The principal indices are listed lowest first, and the birefringence is their spread.", "Tensors have x along a and y in the plane of a and b, and a Born tensor is that of the atom at its site's listed position, with a row for each direction of the field. An element's sites are numbered in the structure's order.", "The structure's stability wasn't tested in HSE06.", "The remaining notes are on the crystal's structure and ground state.", "In our tests on oxides, the gap in r²SCAN with a U missed measured ones by 0.5 eV on average, and was about as often too wide as too narrow.", "r²SCAN+U can choose the wrong magnetic order, or give one to a crystal that really has none."], "caution": "Some of these results are doubtful; see the notes after them.", "values": {"electronic_permittivity": 5.33, "refractive_index": 2.31, "principal_refractive_indices": [2.196, 2.331, 2.397], "birefringence": 0.201, "reflectance_below_the_gap": 0.157, "electronic_polarisability_Å3_per_formula_unit": 14.1, "electronic_permittivity_tensor": [[5.74, 0.05, -0.02], [0.05, 4.89, 0.19], [-0.02, 0.19, 5.36]], "born_charges_e": [{"site": "Mn1", "mean": 3.41, "tensor": [[3.87, 0.27, 0.22], [-0.34, 3.18, 0.26], [0.15, 0.28, 3.18]]}, {"site": "Mn2", "mean": 3.49, "tensor": [[3.64, -0.08, -0.15], [0.35, 3.07, 0.24], [-0.18, 0.4, 3.75]]}, {"site": "Ga", "mean": 3.49, "tensor": [[3.5, -0.02, 0.41], [0.24, 3.44, -0.08], [-0.06, 0.08, 3.51]]}, {"site": "Cr", "mean": 3.1, "tensor": [[3.24, -0.16, -0.44], [-0.22, 3.03, 0.01], [0.14, -0.05, 3.04]]}, {"site": "O1", "mean": -2.22, "tensor": [[-2.47, 0.1, 0.79], [-0.14, -2.1, -0.31], [1.04, -0.37, -2.08]]}, {"site": "O2", "mean": -2.29, "tensor": [[-2.62, 0.29, -0.56], [0.3, -2.06, -0.39], [-0.91, -0.54, -2.21]]}, {"site": "O3", "mean": -2.25, "tensor": [[-2.12, -0.02, -0.65], [0.11, -2.44, -0.49], [-0.72, -0.52, -2.19]]}, {"site": "O4", "mean": -2.21, "tensor": [[-1.87, -0.24, 0.5], [-0.2, -2.45, -0.31], [0.54, -0.4, -2.31]]}, {"site": "O5", "mean": -2.24, "tensor": [[-2.55, -0.41, -0.29], [-0.17, -1.95, 0.63], [-0.21, 0.6, -2.22]]}, {"site": "O6", "mean": -2.28, "tensor": [[-2.63, 0.27, 0.18], [0.08, -1.72, 0.44], [0.21, 0.52, -2.48]]}]}, "structure": {"cell": {"a": 4.979, "b": 5.032, "c": 5.335, "alpha": 64.53, "beta": 62.24, "gamma": 61.12}, "sites": [["Mn", "1a", 0, 0, 0], ["Mn", "1a", 0.4931, 0.5001, 0.5108], ["Ga", "1a", 0.1933, 0.2104, 0.3911], ["Cr", "1a", 0.693, 0.7009, 0.9131], ["O", "1a", 0.097, 0.4226, 0.6952], ["O", "1a", 0.28, 0.9275, 0.1903], ["O", "1a", 0.4078, 0.8046, 0.6984], ["O", "1a", 0.5839, 0.308, 0.2033], ["O", "1a", 0.8065, 0.0842, 0.7201], ["O", "1a", 0.8879, 0.5874, 0.2214]], "relaxed_in": "r²SCAN+U (U = 1.7 eV on Mn and 1 eV on Cr)", "starting_structure": "a calculated one from the Alexandria database"}, "ground_state": {"method": "r²SCAN+U", "program": "dft", "energy_above_hull_meV_per_atom": 60, "magnetic_order": "antiferromagnetic"}, "notes_on_the_results": {"notes": ["Where the gap without exact exchange is narrow or closed, as it is here, HSE06's electronic permittivity can be far off.", "The remaining notes are on the crystal's structure and ground state.", "In rougher runs, whose k-points may differ, another magnetic order lies only 2.8 meV per Mn or Cr atom above the one that is given, and has a gap in r²SCAN+U that is about 0.7 eV narrower."]}, "run_times": {"this_property": ["HSE06 single point (20 atoms, 48 k-points, spin-polarised): 5.8 min on 16 vCPUs (AMD EPYC).", "HSE06 DFPT permittivity and Born charges with their ground state (20 atoms, 48 k-points, further k-points of its own for the field's response, spin-polarised): 9.5 min on 32 vCPUs (Intel Xeon).", "Together these used 6.6 vCPU-hours."]}}